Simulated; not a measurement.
{"formula": "MgAlO(PO4)", "space_group": "P2_1/c", "property": "Seebeck coefficient against doping and temperature", "of": {"carriers": "holes"}, "method": {"name": "Boltzmann equation at a constant relaxation time, on r²SCAN's bands with spin–orbit coupling", "program": "The DFT code and BoltzTraP2 26.3.1", "known_error": "In our only tests with gaps over 1 eV in r²SCAN, on three oxides and TiCoSb, whose gaps reach 2.2 eV, it fell short of all 14 measured coefficients, typically by a third. Our checks add no k-points between the lines that a note describes, so a value can occasionally be off by several times what they show, above all where many bands cross near an edge, as in a supercell."}, "notes": ["Each mass is that of one parabolic band with as many holes and the same conductivity or Seebeck coefficient.", "The values without an axis are for grains of all orientations side by side. In so low a symmetry the axes are the conductivity's principal ones, which are found anew at each doping and temperature.", "While one sign of carrier conducts, the coefficient depends on how the relaxation time changes with energy, and not on its length. The second set of values has scattering in proportion to the density of states, which in doped crystals missed measurements by more, nearly always falling short, and sometimes had the wrong sign.", "Doping only moves the Fermi level in the static crystal's bands, which is crude at 10²¹ per cm³. Phonon drag and polarons are left out, and whether the crystal can be so doped or so heated isn't calculated.", "The remaining notes are on the crystal's structure and ground state.", "The gap in r²SCAN is typically 20 to 30% too narrow, by our tests."], "caution": "Some of these results are doubtful; see the notes after them.", "values": {"net_doping_per_cm3": [1e+18, 1e+19, 1e+20, 1e+21], "seebeck_coefficient_microvolt_per_K": {"300 K": [725, 527, 331, 149], "600 K": [806, 608, 410, 216], "900 K": [840, 642, 444, 246]}, "seebeck_coefficient_with_scattering_by_density_of_states_microvolt_per_K": {"300 K": [666, 468, 273, 96], "600 K": [759, 561, 363, 172], "900 K": [813, 615, 417, 223]}, "seebeck_coefficient_by_axis_microvolt_per_K": {"best conducting": {"300 K": [731, 533, 337, 155], "600 K": [812, 613, 415, 220], "900 K": [843, 645, 446, 248]}, "second": {"300 K": [null, null, null, null], "600 K": [null, null, null, 228], "900 K": [848, 649, 451, 253]}, "third": {"300 K": [730, 532, 336, 160], "600 K": [null, null, null, null], "900 K": [null, null, null, null]}}, "conductivity_over_relaxation_time_1e18_per_ohm_m_s": {"300 K": [0.0054, 0.054, 0.53, 4.7], "600 K": [0.0036, 0.036, 0.36, 3.3], "900 K": [0.0027, 0.027, 0.27, 2.5]}, "conductivity_over_relaxation_time_by_axis_1e18_per_ohm_m_s": {"best conducting": {"300 K": [0.0064, 0.064, 0.63, 5.7], "600 K": [0.0046, 0.046, 0.45, 4.2], "900 K": [0.0035, 0.035, 0.34, 3.3]}, "second": {"300 K": [null, null, null, null], "600 K": [0.0032, 0.032, 0.32, 3.0], "900 K": [0.0025, 0.025, 0.24, 2.3]}, "third": {"300 K": [0.0043, 0.043, 0.42, 3.8], "600 K": [null, null, null, null], "900 K": [null, null, null, null]}}, "fermi_level_below_the_valence_band_top_eV": {"300 K": [-0.16, -0.1, -0.04, 0.04], "600 K": [-0.38, -0.26, -0.14, -0.01], "900 K": [-0.62, -0.44, -0.26, -0.07]}, "conductivity_mass_in_electron_masses": {"300 K": [5.2, 5.3, 5.3, 6.0], "600 K": [7.7, 7.7, 7.8, 8.4], "900 K": [10, 10, 10, 11]}, "seebeck_mass_in_electron_masses": {"300 K": [6.0, 6.0, 6.0, 6.0], "600 K": [5.6, 5.6, 5.6, 5.5], "900 K": [4.9, 4.9, 4.9, 4.7]}, "highest_power_factor_over_relaxation_time_1e10_W_per_m_K2_s": {"300 K": 10, "600 K": 16, "900 K": 15}, "doping_at_that_power_factor_per_cm3": {"300 K": 8e+20, "600 K": 1e+21, "900 K": 1e+21}, "seebeck_coefficient_at_that_power_factor_microvolt_per_K": {"300 K": 163, "600 K": 216, "900 K": 246}, "gap_of_these_bands_eV": 5.82}, "structure": {"cell": {"a": 7.125, "b": 10.326, "c": 5.262, "beta": 90.31}, "sites": [["Mg", "4e", 0.0204, 0.1426, 0.0928], ["Al", "4e", 0.3597, 0.1705, 0.6758], ["P", "4e", 0.2208, 0.5936, 0.913], ["O", "4e", 0.0896, 0.685, 0.0598], ["O", "4e", 0.1164, 0.5397, 0.6797], ["O", "4e", 0.2712, 0.2099, 0.9727], ["O", "4e", 0.2781, 0.0166, 0.5916], ["O", "4e", 0.3957, 0.6672, 0.828]], "relaxed_in": "r²SCAN", "starting_structure": "a calculated one from the Materials Project"}, "ground_state": {"method": "r²SCAN", "program": "dft", "energy_above_hull_meV_per_atom": 2, "magnetic_order": "none"}, "notes_on_the_results": {"notes": ["The holes are so heavy that they may hop rather than move in bands, which the calculation assumes.", "The bands have a gap of 5.82 eV, against a gap of 5.82 eV without spin–orbit coupling.", "Within 0.3 eV of their top, the valence bands have maxima at a point near k = (0.5, 0.25, 0) (2 valleys), at the zone-boundary point k = (0.5, 0.5, 0) (one valley, 0.03 eV lower), at the zone-boundary point k = (0.5, 0, 0) (one valley, 0.06 eV lower), at a point near k = (0.5, 0.28, 0) (one valley, 0.11 eV lower) and further off at other points. Here k is in the reciprocal axes of the conventional cell. Valleys with a barrier of under 15 meV between them count as one. Where two bands cross, the interpolation can make the crossing look like a valley.", "The sums count the calculated bands' states within 1.2 eV of the band edges, with BoltzTraP2's limit on the Fermi function's argument (fd._FD_XMAX) set to 60. For the second set, our script finds the mean squared velocity at each energy in bins of 0.005 meV, on up to eight randomly shifted k-meshes.", "BoltzTraP2 interpolated the bands from 431 k-points that symmetry leaves distinct, and misses further points near the edges by about 1 meV. The crystal's lattice planes lie up to 10.3 Å apart, so each k-point near a band edge was put on a line of 12 across the zone, at right angles to those planes. As a check, the sums were repeated with lines of half as many, and with a Fourier series that is smoother from one line to the next, each time with other random shifts. That changes the given tables of Seebeck coefficients and conductivities by 5% or less, with a coefficient's size taken as at least 86 μV/K and at most 500. Any that it changes by over 5%, or doesn't give, is null, as is an axis's coefficient wherever its conductivity is. So is any mass or power factor that rests on one, or itself changes by over 10%, or whose best doping isn't settled.", "The highest power factor is sought among the dopings of 10¹⁷ to 10²¹ per cm³ that give the coefficient the carriers' own sign, and leave the Fermi level within 0.5 eV of the gap. At 600 and 900 K it is still rising at one of those limits."]}, "run_times": {"this_property": ["r²SCAN+SOC single point with band energies, 3 runs (32 atoms, 36 k-points): from 34 s (bands at 38 k-points) to 81 s (bands at 111 k-points) on 16 vCPUs (AMD EPYC), summing to 2.6 min.", "r²SCAN+SOC single point with band energies, 2 runs (32 atoms, 36 k-points, bands at 141 k-points): 3.2 to 3.6 min each on 16 vCPUs (Intel Xeon).", "BoltzTraP2, band interpolation and Boltzmann transport, 3 runs (32 atoms, 18 bands): from 29 s to 33 s (both of those: 431 irreducible k-points) on 4 vCPUs (AMD EPYC), summing to 93 s.", "BoltzTraP2, band interpolation and search for valleys (32 atoms, 18 bands, 155 irreducible k-points): 3 s on 4 vCPUs (AMD EPYC).", "Together these used 2.6 vCPU-hours."]}}